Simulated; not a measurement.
{"property": "XPS core-level shifts at a defect", "host": "bixbyite Y₂O₃", "formula": "Y2O3", "space_group": "Ia-3", "defect": "Ge on a site of Y next to a vacancy of O", "symbol": "Ge_Y–v_O(+1)", "charge": 1, "series": ["Core-level shifts of Ge in bixbyite Y₂O₃", "Core-level shifts of the host's atoms around a guest on a site of Y next to a vacancy of O in bixbyite Y₂O₃"], "method": "Every value is calculated by DFT, and not measured, in the plane-wave PAW program VASP 6.6.1. The cell has 160 sites, on a lattice from r²SCAN in our DFT code, with one mean-value k-point, a cutoff of 410 eV, a finer grid for the density than usual and the PAW files Ge_d_GW, O and Y_sv. The start is the lowest state of this charge in an earlier search of many sites, shapes and spins, in r²SCAN and HSE06. Its relaxation is in the meta-GGA r²SCAN, as a closed shell. That state's bonds, charges and core levels are used to choose at most three atoms, within 5.5 Å of the defect. On that structure, r²SCAN, the screened hybrid HSE06 and the GGA PBEsol give each one's binding energy as the difference of two total energies (ΔSCF), without and with a whole core hole. Its electron leaves the cell, the valence electrons relax, and the atoms and the other core electrons are held. The hole has no spin, and there is no spin–orbit coupling. Such an energy holds a constant of the PAW file, so only its shift is given, from a reference in the same supercell. Our own code aligns each cell with the perfect one by its far atoms' core levels, and takes out the potential of a charged defect's images, as Kumagai and Oba's point charges (Phys. Rev. B 89, 195205) in the crystal's calculated static permittivity. Bader charges are from critic2, with the smooth valence density summed in the whole density's basins, so they can differ from all-electron ones. The warm-ups start from neutral atoms' density, which in a charged cell draws a harmless warning from VASP's mixer (BRMIX).", "definitions": "A positive shift is to a higher binding energy. It's that between two peaks of one sample, with one Fermi level, in the limit of few defects. A defect that moves the Fermi level also moves all the peaks together, which isn't counted. A charged defect's own potential is counted, with no screening by free carriers or by a nearby defect of the other sign. The initial-state part is from the Kohn–Sham core level in the ground state, and the screening part is the rest, which is negative where the electrons screen the hole better than at the reference. The final state is the one that an SCF with a closed shell reached, and there are no satellites, widths or intensities. Few atoms lie beside a dilute defect, so a shift doesn't show that its peak could be seen. A small v is a vacancy.", "lab_check": "This method missed its lab check, whose mark was a mean miss of 25%. On 36 shifts of a host's atom with one or two known bonds changed, r²SCAN's mean miss was 0.63 eV, or 56% of the measured shifts' mean size (59% in HSE06 and 52% in PBEsol). Of the 34 that were measured at 0.3 eV or more, it gave 33 the right sign and 1 almost no shift, but it gave the smaller shift of Si–H in silicon the wrong sign. All are lines of O, C, Si, Ge or As, so no metal's line was checked, and none was measured at a lone defect in a bulk crystal. They are of the same bond at a surface, at an interface or in a film, where its strain, screening and charge differ. Our shift was too large in 13 of the 14 where our defect was charged (mostly O–H), and too small in 15 of the 22 where it was neutral. On 6 shifts between two forms of a guest, mostly in heavily doped or implanted samples, r²SCAN's mean miss was 2.55 eV (89%), with every sign right. Most of that miss is from two shifts in SiO₂ between forms of opposite charge, which it made about 2.5 times too large.", "known_error": "In our tests in r²SCAN, a cell about twice as large moved 35 shifts at 16 charged defects by a mean 0.02 eV (1.5% of their mean size) and at most 0.08, and 12 shifts at 6 neutral ones by a mean 0.04 eV (6%) and at most 0.15, at a deep defect in silicon. A cutoff of 600 eV with harder PAW files for the light elements moved 20 shifts by a mean 0.01 eV (0.7%). Like atoms' core levels in the perfect cells differ by up to 0.04 eV, and mostly by under 0.01, so a shift of under 0.1 eV means little. Searching 61 defects again, with three times the random moves, found a lower state at 7 of their 183 stable charges (4%).", "lines": [{"line": "Ge 2p", "atom": "Ge1", "which": "the defect's own Ge", "neighbours_in_r²SCAN": "3 O at 1.92 to 1.96 Å", "Bader_charge_in_r²SCAN_e": 1.22, "against": "the line of Ge_Y(+1) in the same crystal", "shift_eV": {"r²SCAN": -1.34, "HSE06": -1.37, "PBEsol": -1.23}, "agreement_between_methods": "The three methods agree on the sign. They span 0.14 eV, or 11% of their mean size.", "parts_in_r²SCAN_eV": {"initial_state": -0.98, "screening": -0.36}, "alignment_and_images_included_in_r²SCAN_eV": -0.02, "reference_sites_in_r²SCAN": [{"neighbours": "4 O at 1.82 Å", "Bader_charge_e": 2.39}]}, {"line": "O 1s", "atom": "O2", "which": "the O whose bonds the defect changes most, or one of several such, which is on or near a site of its own, 1.9 Å from the nearest part of the defect", "neighbours_in_r²SCAN": "1 Ge at 1.92 Å and 3 Y at 2.34 to 2.41 Å", "Bader_charge_in_r²SCAN_e": -1.42, "against": "the line of O in the perfect crystal", "shift_eV": {"r²SCAN": 0.57, "HSE06": 0.58, "PBEsol": 0.53}, "agreement_between_methods": "The three methods agree on the sign. They span 0.05 eV, or 9% of their mean size.", "parts_in_r²SCAN_eV": {"initial_state": 0.75, "screening": -0.18}, "alignment_and_images_included_in_r²SCAN_eV": 0.18, "reference_sites_in_r²SCAN": [{"neighbours": "4 Y at 2.25 to 2.33 Å", "Bader_charge_e": -1.47}]}, {"line": "Y 3d", "atom": "Y5", "which": "the Y whose bonds the defect changes most, or one of several such, which is on or near a site of its own, 2.4 Å from the nearest part of the defect", "neighbours_in_r²SCAN": "5 O at 2.19 to 2.28 Å", "Bader_charge_in_r²SCAN_e": 2.14, "against": "the line of Y on the same kind of site in the perfect crystal", "shift_eV": {"r²SCAN": 0.48, "HSE06": 0.51, "PBEsol": 0.44}, "shift_from_the_mean_line_of_all_its_sites_eV": {"r²SCAN": 0.45, "HSE06": 0.48, "PBEsol": 0.41}, "agreement_between_methods": "The three methods agree on the sign. They span 0.07 eV, or 15% of their mean size.", "parts_in_r²SCAN_eV": {"initial_state": 0.6, "screening": -0.12}, "alignment_and_images_included_in_r²SCAN_eV": 0.18, "reference_sites_in_r²SCAN": [{"share": 0.25, "neighbours": "6 O at 2.28 Å", "Bader_charge_e": 2.21, "shift_from_the_mean_eV": 0.08}, {"is_this_atom's": true, "share": 0.75, "neighbours": "6 O at 2.25 to 2.33 Å", "Bader_charge_e": 2.2, "shift_from_the_mean_eV": -0.03}]}], "structure_in_r²SCAN": {"shape": "One Ge lies on a 6-fold site of Y, with 3 O at 1.92 to 1.96 Å. A 4-fold site of O is empty, 2.31 Å from the Ge. The site of Y that holds Ge is of kind 2 of 2, which has 6 O at 2.25 to 2.33 Å in the perfect crystal.", "largest_force_eV_per_Å": 0.02, "triplet_above_the_closed_shell_at_this_structure_and_k_point_eV": 2.69, "nearest_and_most_shifted_atoms": {"columns": "atom, x, y and z (Å from the defect's middle), Bader charge (e), and initial-state shift (eV; Ge 2p, O 1s and Y 3d) from its own site in the perfect crystal, or for one of the defect's own atoms from its reference", "rows": ["Ge1 0.514 0.665 0.795 +1.22 -0.98", "O2 1.800 -0.212 1.920 -1.42 +0.75", "O3 1.798 1.722 -0.198 -1.42 +0.73", "O4 -0.258 1.889 2.118 -1.41 +0.75", "Y5 0.734 -2.389 -1.909 +2.14 +0.60", "Y6 -2.101 0.863 -1.872 +2.16 +0.44", "Y7 -2.073 -1.975 0.605 +2.16 +0.33", "O8 -0.610 -3.374 -0.347 -1.49 +0.50", "O9 -1.134 -1.022 2.296 -1.43 -0.16", "O10 -3.283 -0.334 -0.344 -1.48 +0.41", "O11 -1.147 2.416 -0.683 -1.43 -0.17", "O12 1.723 -0.674 -2.833 -1.48 +0.53", "O13 -0.949 -3.095 -3.219 -1.47 +0.31", "O14 -3.023 -0.759 -3.217 -1.48 +0.24", "Y15 0.610 -1.605 3.485 +2.20 +0.09", "O16 -0.652 1.740 -3.366 -1.47 +0.25", "O17 1.916 -3.569 -3.334 -1.45 +0.52"]}, "references": {"Ge_Y(+1)": "One Ge lies on a 6-fold site of Y, with 4 O at 1.82 Å. The site of Y that holds Ge is of kind 2 of 2, which has 6 O at 2.25 to 2.33 Å in the perfect crystal."}, "primitive_cell_Å": ["5.3045 5.3045 5.3045", "5.3045 -5.3045 -5.3045", "-5.3045 5.3045 -5.3045"], "supercell_matrix": [[-1, 1, 0], [0, -1, 1], [1, 2, 1]], "nearest_image_Å": 15}, "run_times": ["r²SCAN relaxation in VASP, with core levels and a triplet's single point, 2 runs (159 to 160 atoms): 1,400 to 2,128 s each on 16 vCPUs (AMD EPYC).", "r²SCAN relaxation of the perfect cell in VASP, with core levels (160 atoms): 748 s on 16 vCPUs (AMD EPYC).", "r²SCAN single point in VASP, and its Bader charges in critic2, 3 runs (159 to 160 atoms): 571 to 1,003 s each on 16 vCPUs (AMD EPYC).", "r²SCAN single points without a core hole and with each, in VASP, from a semilocal warm-up, 4 runs (159 to 160 atoms): 994 to 3,407 s each on 16 vCPUs (AMD EPYC, Intel Xeon).", "HSE06 single point without a core hole, in VASP, from a semilocal warm-up, 3 runs (159 to 160 atoms): 3,384 to 5,679 s each on 16 vCPUs (AMD EPYC, Intel Xeon).", "HSE06 single point with a core hole, in VASP, from a semilocal warm-up, 7 runs (159 to 160 atoms): 2,953 to 4,831 s each on 16 vCPUs (AMD EPYC, Intel Xeon).", "PBEsol single points without a core hole and with each, in VASP, from a semilocal warm-up, 4 runs (159 to 160 atoms): 345 to 1,043 s each on 16 vCPUs (AMD EPYC).", "PBEsol single point without a core hole, in VASP, from a semilocal warm-up (160 atoms): 372 s on 16 vCPUs (AMD EPYC)."]}